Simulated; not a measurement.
{"formula": "RbYBe2F8", "space_group": "C2/m", "property": "band gap", "method": {"name": "HSE06, without phonons or spin–orbit coupling, but for the values that name the coupling", "program": "dft"}, "structure": {"cell": {"a": 8.463, "b": 5.472, "c": 8.404, "beta": 94.06}, "sites": [["Rb", "2a", 0, 0, 0], ["Y", "2c", 0, 0, 0.5], ["Be", "4i", 0.3761, 0, 0.7172], ["F", "4i", 0.2518, 0, 0.5673], ["F", "4i", 0.308, 0, 0.8744], ["F", "8j", 0.0197, 0.2671, 0.3097]], "relaxed_in": "r²SCAN", "starting_structure": "a calculated one from the Alexandria database"}, "values": {"band_gap_eV": 8.88, "gap_type": "direct", "valence_top_at": "Γ", "conduction_bottom_at": "Γ", "least_direct_gap_eV": 8.88, "band_gap_with_spin_orbit_eV": 8.87}, "ground_state": {"method": "r²SCAN", "program": "dft", "energy_above_hull_meV_per_atom": 68, "band_gap_eV": 7.51, "magnetic_order": "none"}, "notes_on_the_results": {"notes": ["The gap with spin–orbit coupling is HSE06's, less the 0.01 eV that the coupling takes from the gap in r²SCAN on this structure."], "on_the_method": {"known_error": "In our tests on 19 halides to which it gave over 6 eV, HSE06 was 2 eV narrower than the measured gap on average."}}, "run_times": {"this_property": ["HSE06 single point with band energies (12 atoms, 30 k-points, bands at 4 k-points): 8 s on 16 vCPUs (Intel Xeon).", "r²SCAN+SOC single point with band energies (12 atoms, 50 k-points, with a search for the band edges over many further k-points): 8 s on 16 vCPUs (Intel Xeon).", "Together these used 4.3 vCPU-minutes.", "Of these, the runs added for a study of the band edges with spin–orbit coupling (methods run: r²SCAN+SOC) used 2.1 vCPU-minutes.", "A calculation may also rest on runs that weren't added for it."]}}